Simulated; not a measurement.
{"formula": "TlZrS2F", "space_group": "P2_1/m", "property": "electric field gradients and quadrupole couplings", "method": {"name": "r²SCAN", "program": "dft", "known_error": "In our tests on 74 crystals, 83 quadrupole couplings of various elements lay typically 10% from the measured ones, and within 25% four times in five, though small ones can be far off."}, "notes": ["The gradients are for atoms at rest. Vzz is the tensor's principal value of largest size. A coupling is the size of eQVzz/h, for the isotope's tabulated quadrupole moment Q (Stone, IAEA, INDC(NDS)-0833, 2021). A site's number counts its element's sites in the structure's order.", "Spin–orbit coupling is left out, which can move the gradients at and beside Tl. In our tests it moved some heavy elements' by next to nothing, and Bi's in Bi₂Se₃ by over half.", "We haven't compared a gradient at Tl with measurement, so the known error doesn't cover it.", "The remaining notes are on the crystal's structure and ground state.", "The gap in r²SCAN is typically 20 to 30% too narrow, by our tests."], "caution": "Some of these results are doubtful; see the notes after them.", "values": {"sites": {"Tl": {"Vzz_1e21_V_per_m2": 2.62, "asymmetry": 0.3}, "Zr": {"Vzz_1e21_V_per_m2": -5.24, "asymmetry": 0.11, "isotope": "91Zr", "quadrupole_coupling_size_MHz": 22.3, "highest_NQR_line_MHz": 6.68}, "S1": {"Vzz_1e21_V_per_m2": -1.45, "asymmetry": 0.92, "Vzz_axis": "along a", "isotope": "33S", "quadrupole_coupling_size_MHz": 2.44, "highest_NQR_line_MHz": 1.38}, "S2": {"Vzz_1e21_V_per_m2": -2.26, "asymmetry": 0.17, "Vzz_axis": "towards a neighbouring Zr", "isotope": "33S", "quadrupole_coupling_size_MHz": 3.79, "highest_NQR_line_MHz": 1.91}, "F": {"Vzz_1e21_V_per_m2": 3.34, "asymmetry": 0.31}}}, "structure": {"cell": {"a": 7.87, "b": 3.725, "c": 8.613, "beta": 108.28}, "sites": [["Tl", "2e", 0.2193, 0.25, 0.3027], ["Zr", "2e", 0.3287, 0.25, 0.82], ["S", "2e", 0.6471, 0.25, 0.3704], ["S", "2e", 0.6765, 0.25, 0.9672], ["F", "2e", 0.0637, 0.25, 0.7524]], "relaxed_in": "r²SCAN", "starting_structure": "a calculated one from the Alexandria database"}, "ground_state": {"method": "r²SCAN", "program": "dft", "energy_above_hull_meV_per_atom": 20, "magnetic_order": "none"}, "notes_on_the_results": {"notes": ["By Löwdin's projections, S1's p orbital along the axis of Vzz holds 1.61 electrons, and the two across it 1.55 each on average; S2's p orbital along the axis of Vzz holds 1.62 electrons, and the two across it 1.56 each on average. These counts move charge from anions to cations, so they compare only between sites with like neighbours, and to about 0.03 electron. In our tests an imbalance of under 0.2 electron followed the gradient poorly.", "Where the asymmetry is near 1, Vzz's sign and axis say little."]}, "run_times": {"this_property": ["r²SCAN single point with electric field gradients (10 atoms, 168 k-points): 14 s on 4 vCPUs (Intel Xeon).", "r²SCAN single point (10 atoms, 168 k-points): 21 s on 4 vCPUs (Intel Xeon).", "Together these used 2.3 vCPU-minutes."]}}